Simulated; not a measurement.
{"formula": "Ca2HgAsP", "space_group": "Cmc2_1", "property": "band gap", "method": {"name": "HSE06, without phonons or spin–orbit coupling, but for the values that name the coupling", "program": "dft", "known_error": "In our tests on 150 semiconductors to which it gave 1 to 4 eV, HSE06 missed the measured gap by 0.3 eV on average, and was up to about 1 eV too narrow in ionic ones."}, "notes": ["The change that spin–orbit coupling makes to the gap is from HSE06 made self-consistent with it."], "values": {"band_gap_eV": 1.12, "gap_type": "direct", "valence_top_at": "Γ", "conduction_bottom_at": "Γ", "least_direct_gap_eV": 1.12, "band_gap_with_spin_orbit_eV": 1.11, "least_direct_gap_with_spin_orbit_eV": 1.11}, "structure": {"cell": {"a": 4.241, "b": 16.06, "c": 7.214}, "sites": [["Ca", "4a", 0, 0.0352, 0], ["Ca", "4a", 0, 0.2049, 0.3642], ["Hg", "4a", 0, 0.4009, 0.1682], ["As", "4a", 0, 0.4317, 0.7887], ["P", "4a", 0, 0.1799, 0.7683]], "relaxed_in": "r²SCAN", "starting_structure": "a calculated one from the Open Quantum Materials Database"}, "ground_state": {"method": "r²SCAN", "program": "dft", "energy_above_hull_meV_per_atom": 17, "band_gap_eV": 0.83, "band_gap_with_spin_orbit_eV": 0.83, "magnetic_order": "none"}, "run_times": {"this_property": ["HSE06 single point, 2 runs (10 atoms): 22 s (36 k-points) and 37 s (80 k-points) on 16 vCPUs (Intel Xeon).", "HSE06+SOC single point (10 atoms, 36 k-points): 3.9 min on 16 vCPUs (Intel Xeon).", "Together these used 78 vCPU-minutes."]}}